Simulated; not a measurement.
{"formula": "YCuZnP2", "space_group": "P3m1", "property": "refractive index and optical absorption", "method": {"name": "r²SCAN by independent particles, moved to HSE06's gap, without excitons, local fields, phonons or spin–orbit coupling", "program": "dft", "known_error": "In our tests on 54 crystals with direct gaps over 1.2 eV, it missed the refractive index measured below the gap by 3% on average, while Abbe numbers were about a quarter too high, and absorption near the edge was often only half the measured."}, "notes": ["The onsets share the error of HSE06's gap. In our tests on 80 compounds of Cu or Ag, HSE06 missed the measured gap by 0.35 eV on average, and was usually too narrow."], "caution": "The crystal's structure or ground state is in some doubt; see the notes after the results.", "structure": {"cell": {"a": 3.954, "c": 6.54}, "sites": [["Y", "1a", 0, 0, 0], ["Cu", "1b", "1/3", "2/3", 0.3443], ["Zn", "1c", "2/3", "1/3", 0.6078], ["P", "1b", "1/3", "2/3", 0.7277], ["P", "1c", "2/3", "1/3", 0.2415]], "relaxed_in": "r²SCAN", "starting_structure": "a calculated one from the Materials Project"}, "values": {"refractive_index_at_long_wavelengths": 3.73, "electronic_permittivity": 13.9, "refractive_index_at_589_nm": 4.98, "refractive_index_at_589_nm_by_polarisation": {"across c": 4.95, "along c": 5.08}, "birefringence_at_long_wavelengths": 0.133, "birefringence_at_589_nm": 0.133, "abbe_number": null, "onset_of_direct_absorption_at_1_per_μm_eV": 1.54, "onset_above_band_gap_eV": 1.05, "onset_of_direct_absorption_at_10_per_μm_eV": 1.88, "direct_absorption_at_589_nm_per_μm": 40, "efficiency_of_an_ideal_solar_cell_0.5_μm_thick_by_direct_absorption_percent": 5.6}, "ground_state": {"method": "r²SCAN", "program": "dft", "energy_above_hull_meV_per_atom": 0, "magnetic_order": "none"}, "notes_on_the_results": {"notes": ["Every transition is moved up by 0.46 eV, which makes the least direct gap 1.40 eV, as in HSE06. The band gap in HSE06 is 0.49 eV, and without phonons nothing is absorbed between the two.", "The transition across r²SCAN's least direct gap, at Γ, is weak: its Kane energy 2|p|²/m is 0.09 eV, as a mean over polarisations (0.14 across c and 0.00 along c). That is summed over the 2 transitions within about 0.03 eV of the lowest. The first transition at that point whose mean Kane energy is 1 eV or more lies 0.29 eV higher.", "Some polarisation reaches 1 per μm at 1.51 eV, and at 1.63 eV all of them do, a spread of 0.12 eV. By axis, it is first reached at 1.63 eV across c and 1.51 eV along c.", "Up to 8 eV, the mean ε₂, smoothed, has peaks of 18 at 2.2 eV and 17 at 3.8 eV.", "Light of 589 nm lies above the direct gap, so the index there is the real part of a complex one, which we haven't tested and which can change fast with the wavelength. The mean index doesn't rise from 656 nm to 486, where it is 5.29 and 3.87, so it has no Abbe number.", "Sunlight (AM1.5G) offers 66.8 mA/cm² above the band gap of 0.49 eV, of which a film 500 nm thick on a mirror, with no reflection at its front, absorbs 28.3 by direct transitions. With only the radiative loss of a perfect absorber with that gap, a film's efficiency would be 5.6%. With so indirect a gap a real film also absorbs with a phonon's help, as silicon does, and could be far more efficient.", "The remaining notes are on the crystal's structure and ground state.", "In r²SCAN, a gap as narrow as this crystal's is often half the real one, or less."]}, "run_times": {"this_property": ["HSE06 single point with band energies (5 atoms, 196 k-points, bands at 2 k-points): 16 s on 16 vCPUs (AMD EPYC).", "r²SCAN single point with independent-particle optics, 2 runs (5 atoms, 450 k-points): 14 s (1 k-point for the optics, 13 empty bands) and 5.2 min (24 empty bands) on 4 vCPUs (AMD EPYC).", "Together these used 26 vCPU-minutes."]}}